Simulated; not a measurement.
{"material": "amorphous SiO₂/largely crystalline HfO₂ with an oxide layer of 75% B and 25% Nb", "family": "dipole layers between amorphous silica and largely crystalline hafnia", "design": {"dopant": "Nb", "codopant": "B", "share": 75}, "added_cations_1e14_per_cm2": {"B": 5.44, "Nb": 1.81}, "method": "Learned potentials made this structure. NEP89 quenched the two films, and PET-MAD relaxed them, and then, with every mass set to 25 u, melted the middle of the stack at 5000 K, held it at 3200 K for 4.5 ps, cooled it to 1400 K in 9 ps and then to 100 K, and relaxed it. r²SCAN at 500 eV (PAW, Γ point, dipole correction) then relaxed it for up to 12 steps, towards 0.12 eV/Å. Atoms tagged 0 stayed where the potentials put them, and those tagged 2 moved as one body. The undoped stacks' and crystalline oxides' values were calculated beforehand in the DFT code, with the same PAW files. A threshold shift is the vacuum step of a blank, which is the same stack with a layer of HfO₂, less this stack's.", "check_against_measurements": "This method missed its check: for six elements, differences between mean shifts were 0.32 V off, where 0.25 was allowed and predicting no change gives 0.44. That supports a large change's direction, and not its size. The other quantities are unchecked. No measured shift was compared for B. No measured shift was compared for Nb.", "limits": "There is no silicon channel, gate metal or fixed charge, and the layer was put at the interface by hand. The potentials have no explicit long-range electrostatics. PET-MAD's energies favour large dipoles more than r²SCAN's do, so it probably exaggerates differences between layers. The slab's free faces can set its gap. The melt's height is fixed by an assumed volume for each oxide, which the added thickness mostly repeats.", "note": "This is one small glass. Its step scatters from glass to glass by 0.6 to 1.2 V, depending on the layer, so only the mean of many is a prediction. A state's shares are as the DFT code divides it among the atoms, and another division would give other shares.", "zero_of_the_shifts": "The blank only adds HfO₂ to HfO₂, which should shift nothing, yet its vacuum step lies 0.26 ± 0.05 V from that of the stack with no layer, for an unknown cause. So the zero of these shifts is unsure by about that much, and those from the blank were mostly more negative than the measured ones. This layer's mean shift is negative from the blank and positive from the stack with no layer, so the calculation doesn't show which way it moves a threshold.", "threshold_shift_of_all_cells_V": {"mean": -0.099, "standard_error": 0.079, "cells": 126, "mean_from_the_stack_with_no_layer": 0.168}, "r2SCAN": {"vacuum_step_hafnia_less_silica_eV": -1.57, "slab_gap_eV": 3.364, "highest_filled_state_shares": {"O": 0.94, "Si": 0.0, "Hf": 0.03, "Nb": 0.0, "B": 0.02}, "lowest_empty_state_shares": {"O": 0.33, "Si": 0.0, "Hf": 0.06, "Nb": 0.61, "B": 0.0}, "threshold_shift_V": 0.4, "largest_force_left_eV_per_angstrom": 0.439, "dopants": {"B": {"effective_coordination_number": 2.95, "oxygen_bond_angstrom": 1.374, "share_of_its_oxygens_on_Si": 0.13, "share_of_its_oxygens_on_Hf": 0.6}, "Nb": {"effective_coordination_number": 5.17, "oxygen_bond_angstrom": 1.942, "share_of_its_oxygens_on_Si": 0.09, "share_of_its_oxygens_on_Hf": 0.73}}, "Si_O_Si_bridges": 46, "oxygens_on_one_Si": 5, "O_O_bonds": 0}, "structure_from_the_learned_potentials": {"cell_angstrom": [10.5, 10.5, 29.0], "elements": "O O O O O Si Si O O O O O O O Si O O Si O O O Si Si Si Si O O Si O O O Si O Si O O O O O O O Si O O O Si O Si O O Si Si O O Si O Si O O Si Si O O O Si O Si O O Si O Si Hf Hf Hf Hf Hf O O O O Hf O O Hf O Hf Hf Hf O O O O Hf O Hf O O O O O O O O O O O O O O O Hf Hf O Hf O Hf O O O Hf O Hf O O O O Hf O Hf O Hf Hf Hf O O O O O O O O O Hf O O Nb Nb O O O O O O B O B O O B O O B B B O", "tags": "1110111100111110000111101000101100000110110110000100000100101100011000012121212121222121221112221112222122112112122122121111221111112122122122111111111111111111111111", "positions_angstrom": [[4.279, 1.801, 14.663], [2.306, 7.826, 10.618], [2.226, 4.447, 10.012], [6.349, 4.383, 5.81], [7.035, 8.976, 9.345], [2.926, 7.093, 11.96], [1.822, 4.165, 11.55], [4.543, 7.226, 11.675], [3.03, 7.819, 6.162], [0.044, 4.913, 8.54], [10.299, 0.311, 10.0], [8.048, 3.895, 12.02], [5.128, 9.929, 16.07], [5.847, 5.074, 11.537], [5.096, 1.332, 13.372], [4.617, 9.996, 6.331], [5.6, 1.878, 5.816], [1.66, 4.864, 8.597], [2.139, 3.711, 7.564], [8.342, 10.004, 11.589], [7.231, 7.539, 11.515], [6.5, 3.606, 11.605], [2.48, 9.02, 9.513], [7.954, 4.515, 6.074], [5.933, 6.611, 11.048], [3.749, 8.804, 8.511], [10.024, 2.492, 7.496], [2.183, 3.877, 5.943], [6.412, 2.921, 10.113], [4.959, 3.397, 7.889], [4.047, 0.728, 12.267], [9.402, 3.338, 11.413], [3.728, 3.622, 5.514], [8.817, 10.15, 6.21], [9.662, 0.844, 5.479], [1.021, 2.878, 5.348], [1.15, 9.013, 8.509], [5.874, 2.535, 12.631], [6.157, 6.579, 9.412], [2.187, 6.271, 8.001], [0.198, 4.238, 11.726], [3.156, 1.293, 11.042], [5.723, 0.973, 8.289], [9.45, 8.395, 9.938], [2.559, 10.47, 10.294], [6.803, 7.678, 8.361], [1.872, 5.429, 5.535], [10.202, 9.527, 8.993], [5.679, 7.827, 7.192], [6.081, 0.15, 13.913], [5.149, 3.364, 6.262], [10.038, 2.383, 5.868], [9.385, 9.998, 7.712], [8.171, 4.303, 7.69], [5.798, 0.552, 6.707], [3.983, 2.101, 9.938], [9.48, 3.697, 8.438], [8.848, 3.365, 5.328], [9.649, 1.847, 12.076], [4.233, 8.568, 6.997], [7.988, 8.705, 10.655], [9.198, 3.062, 9.859], [7.244, 10.468, 6.327], [8.555, 5.945, 5.558], [9.135, 7.288, 6.277], [1.325, 3.376, 14.116], [5.312, 2.347, 9.067], [8.223, 7.359, 7.636], [0.26, 7.228, 6.455], [1.817, 6.752, 6.49], [8.934, 8.699, 5.476], [9.793, 0.257, 11.533], [0.95, 1.369, 23.236], [7.858, 2.928, 18.309], [3.544, 3.119, 22.151], [2.149, 6.108, 17.227], [8.793, 6.619, 22.128], [2.298, 7.928, 13.248], [2.428, 4.868, 21.855], [8.977, 3.216, 20.002], [7.673, 4.87, 21.843], [0.547, 1.575, 13.79], [4.915, 3.123, 23.624], [7.357, 10.113, 23.661], [6.209, 1.367, 23.247], [9.034, 10.093, 19.942], [3.545, 6.621, 22.148], [10.287, 4.827, 19.453], [8.791, 10.119, 22.127], [2.102, 3.116, 23.672], [2.227, 5.124, 15.495], [1.038, 6.688, 18.978], [2.403, 2.848, 16.138], [6.21, 4.869, 23.244], [10.159, 3.118, 23.603], [0.954, 4.866, 23.238], [1.01, 3.091, 19.783], [6.186, 3.383, 19.327], [1.111, 9.893, 19.717], [4.954, 1.375, 21.666], [4.955, 8.369, 21.664], [7.358, 6.619, 23.659], [2.1, 6.619, 23.664], [3.784, 6.662, 20.083], [7.674, 8.368, 21.84], [10.202, 1.372, 21.646], [9.528, 1.154, 14.942], [9.087, 6.616, 20.011], [10.202, 8.373, 21.648], [0.978, 4.544, 17.756], [6.796, 1.007, 18.637], [6.211, 8.366, 23.243], [4.86, 4.941, 19.559], [7.358, 3.12, 23.661], [0.954, 8.37, 23.235], [3.619, 4.886, 17.992], [3.543, 10.122, 22.147], [4.914, 10.122, 23.619], [1.737, 0.402, 14.798], [2.099, 10.12, 23.668], [4.897, 8.27, 19.45], [6.999, 6.822, 16.401], [0.225, 1.177, 19.493], [6.18, 6.416, 19.208], [10.16, 6.62, 23.602], [4.914, 6.62, 23.624], [1.553, 1.285, 17.967], [0.023, 8.296, 19.594], [6.602, 8.547, 14.814], [7.849, 6.789, 18.172], [3.718, 3.096, 20.003], [2.387, 3.067, 18.257], [8.791, 3.12, 22.128], [5.038, 1.491, 19.513], [2.426, 1.371, 21.853], [10.202, 4.867, 21.65], [9.224, 8.368, 18.012], [2.429, 8.373, 21.854], [4.952, 4.874, 21.665], [4.267, 10.15, 19.951], [10.158, 10.125, 23.601], [7.673, 1.368, 21.849], [3.87, 8.268, 17.758], [3.314, 0.922, 16.103], [4.754, 7.479, 15.764], [9.231, 1.367, 18.092], [1.438, 8.817, 14.749], [8.104, 10.112, 18.19], [4.104, 1.733, 17.792], [8.266, 10.194, 16.31], [1.26, 7.522, 16.009], [2.157, 2.494, 11.718], [0.426, 10.343, 12.584], [6.728, 8.82, 18.614], [2.007, 3.825, 15.228], [10.098, 9.333, 15.039], [9.3, 10.395, 15.412], [6.329, 4.611, 14.486], [7.089, 3.229, 16.454], [4.192, 8.622, 16.399], [3.014, 9.293, 15.822], [8.687, 4.902, 18.086], [5.948, 9.735, 14.927], [6.136, 7.536, 15.641], [6.693, 3.944, 15.45], [2.497, 5.503, 12.217]]}, "structure_after_r2SCAN": {"cell_angstrom": [10.5, 10.5, 29.0], "elements": "O O O O O Si Si O O O O O O O Si O O Si O O O Si Si Si Si O O Si O O O Si O Si O O O O O O O Si O O O Si O Si O O Si Si O O Si O Si O O Si Si O O O Si O Si O O Si O Si Hf Hf Hf Hf Hf O O O O Hf O O Hf O Hf Hf Hf O O O O Hf O Hf O O O O O O O O O O O O O O O Hf Hf O Hf O Hf O O O Hf O Hf O O O O Hf O Hf O Hf Hf Hf O O O O O O O O O Hf O O Nb Nb O O O O O O B O B O O B O O B B B O", "tags": "1110111100111110000111101000101100000110110110000100000100101100011000012121212121222121221112221112222122112112122122121111221111112122122122111111111111111111111111", "positions_angstrom": [[4.492, 1.81, 14.553], [2.322, 7.812, 10.55], [2.13, 4.428, 10.068], [6.349, 4.383, 5.81], [7.057, 8.954, 9.378], [3.016, 7.13, 11.855], [1.868, 4.172, 11.701], [4.622, 7.288, 11.586], [3.03, 7.819, 6.162], [0.044, 4.913, 8.54], [10.292, 0.314, 9.982], [8.076, 3.955, 11.969], [5.392, 9.892, 15.902], [5.838, 5.066, 11.484], [5.212, 1.303, 13.235], [4.617, 9.996, 6.331], [5.6, 1.878, 5.816], [1.66, 4.864, 8.597], [2.139, 3.711, 7.564], [8.452, 9.925, 11.635], [7.311, 7.468, 11.493], [6.549, 3.629, 11.52], [2.478, 9.014, 9.477], [7.954, 4.515, 6.074], [5.984, 6.6, 11.006], [3.749, 8.804, 8.511], [10.024, 2.492, 7.496], [2.183, 3.877, 5.943], [6.486, 2.949, 10.029], [4.959, 3.397, 7.889], [4.098, 0.716, 12.191], [9.433, 3.336, 11.421], [3.728, 3.622, 5.514], [8.817, 10.15, 6.21], [9.662, 0.844, 5.479], [1.021, 2.878, 5.348], [1.15, 9.013, 8.509], [5.966, 2.514, 12.508], [6.189, 6.55, 9.379], [2.187, 6.271, 8.001], [0.214, 4.192, 11.846], [3.18, 1.258, 10.968], [5.723, 0.973, 8.289], [9.488, 8.363, 9.918], [2.59, 10.45, 10.233], [6.803, 7.678, 8.361], [1.872, 5.429, 5.535], [10.202, 9.527, 8.993], [5.679, 7.827, 7.192], [6.224, 0.119, 13.699], [5.149, 3.364, 6.262], [10.038, 2.383, 5.868], [9.385, 9.998, 7.712], [8.171, 4.303, 7.69], [5.798, 0.552, 6.707], [4.033, 2.128, 9.945], [9.48, 3.697, 8.438], [8.848, 3.365, 5.328], [9.645, 1.836, 12.067], [4.233, 8.568, 6.997], [8.049, 8.664, 10.663], [9.248, 3.065, 9.866], [7.244, 10.468, 6.327], [8.555, 5.945, 5.558], [9.135, 7.288, 6.277], [1.924, 3.606, 13.582], [5.341, 2.356, 9.051], [8.223, 7.359, 7.636], [0.26, 7.228, 6.455], [1.817, 6.752, 6.49], [8.934, 8.699, 5.476], [9.852, 0.267, 11.531], [1.422, 1.517, 22.901], [8.305, 3.067, 17.984], [4.017, 3.268, 21.816], [2.685, 6.332, 16.904], [9.265, 6.767, 21.793], [2.466, 8.043, 13.116], [2.901, 5.016, 21.52], [9.44, 3.358, 19.659], [8.146, 5.018, 21.508], [0.886, 1.717, 13.531], [5.388, 3.272, 23.29], [7.83, 10.262, 23.326], [6.682, 1.516, 22.912], [9.467, 10.253, 19.624], [4.018, 6.769, 21.813], [10.747, 5.008, 19.107], [9.263, 10.267, 21.792], [2.574, 3.265, 23.337], [2.721, 5.289, 15.18], [1.51, 6.872, 18.684], [2.574, 2.986, 15.768], [6.682, 5.017, 22.91], [10.632, 3.267, 23.268], [1.427, 5.015, 22.903], [1.455, 3.239, 19.406], [6.637, 3.533, 18.992], [1.534, 10.047, 19.345], [5.427, 1.524, 21.331], [5.428, 8.518, 21.329], [7.831, 6.768, 23.324], [2.573, 6.768, 23.33], [4.218, 6.777, 19.762], [8.147, 8.517, 21.505], [10.674, 1.521, 21.311], [9.868, 1.352, 14.739], [9.536, 6.766, 19.672], [10.675, 8.521, 21.313], [1.467, 4.79, 17.445], [7.23, 1.167, 18.373], [6.684, 8.515, 22.908], [5.318, 5.08, 19.234], [7.83, 3.268, 23.326], [1.426, 8.518, 22.9], [4.104, 4.999, 17.642], [4.016, 10.27, 21.812], [5.386, 10.27, 23.284], [1.966, 0.513, 14.586], [2.572, 10.268, 23.334], [5.295, 8.404, 19.141], [7.228, 6.836, 16.177], [0.653, 1.327, 19.15], [6.641, 6.575, 18.971], [10.633, 6.768, 23.267], [5.386, 6.769, 23.289], [2.016, 1.411, 17.615], [0.448, 8.446, 19.245], [6.816, 8.532, 14.583], [8.255, 6.912, 17.853], [4.156, 3.267, 19.679], [2.817, 3.277, 17.901], [9.264, 3.268, 21.793], [5.448, 1.658, 19.17], [2.899, 1.52, 21.518], [10.675, 5.016, 21.315], [9.598, 8.518, 17.686], [2.902, 8.521, 21.52], [5.425, 5.022, 21.33], [4.69, 10.302, 19.61], [10.63, 10.273, 23.266], [8.146, 1.517, 21.515], [4.13, 8.268, 17.512], [3.48, 0.976, 15.978], [4.954, 7.485, 15.521], [9.672, 1.488, 17.752], [1.637, 8.952, 14.564], [8.479, 10.245, 17.902], [4.517, 1.944, 17.463], [8.497, 10.403, 16.029], [1.506, 7.605, 15.789], [2.088, 2.358, 11.585], [0.603, 10.439, 12.495], [7.095, 8.966, 18.278], [2.464, 4.02, 14.838], [10.324, 9.489, 14.889], [9.578, 10.608, 15.182], [6.276, 4.727, 14.387], [7.499, 3.393, 16.149], [4.459, 8.687, 16.154], [3.246, 9.375, 15.623], [9.144, 5.053, 17.755], [6.164, 9.72, 14.719], [6.347, 7.518, 15.402], [6.864, 4.077, 15.246], [2.575, 5.594, 12.146]]}, "run_times": ["melt and quench of 2 cells with the learned potential PET-MAD, 64 runs (166 atoms): 2,622 to 7,358 s each on 4 vCPUs (AMD EPYC, Intel Xeon).", "r²SCAN relaxation, 128 runs (166 atoms): 108 to 1,376 s each on 16 vCPUs (AMD EPYC, Intel Xeon).", "HSE06 single point, 4 runs (166 atoms): 600 to 848 s each on 16 vCPUs (AMD EPYC, Intel Xeon)."]}